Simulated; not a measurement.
{"step": "Ta(CO)2* → Ta(CO)* + CO*", "face": "ε-TaN(10-11)", "about": "Part of a network of reactions for the thermal atomic layer deposition of TaN on itself. The slab was cut from the crystal at rev-vdW-DF2's lattice (a = 5.210, c = 2.913 Å), and is 9.2 Å thick, with its lowest 58% of atoms held and N outermost. In rev-vdW-DF2 it had the lowest surface energy of 12 endings with the film's own formula, of 4 low-index faces that aren't polar, each in its smallest cell. In rev-vdW-DF2's tests of this slab with Cl, CO and an adatom, a finer k-mesh than the energies' moved an energy of adsorption by up to 0.02 eV (0.7%), a wider cell (where the site was the same) by 0.006 eV (0.3%), and more held layers by 0.03 eV (1.1%), where the percentages are of those energies' mean size. Vibrations are taken on a rigid slab, so by the reduced mass the stretch of a bond to one of its N, other than H's, can be a quarter or more too low. The film is taken to be this form of the crystal, though it may grow in another, or be amorphous.", "method": "Plane-wave PAW DFT in our DFT code. rev-vdW-DF2 made the structures and vibrations, from starts that learned potentials proposed, and r²SCAN+rVV10, optB88-vdW and RPBE are single points on those structures. optB88-vdW is close kin to rev-vdW-DF2, so their agreement shows little, and RPBE has no dispersion, so it binds large fragments too weakly. A star marks what is adsorbed. Each fragment is alone in its cell on a clean face, where a film that grows is crowded and rough. Energies are electronic, with no zero-point energy unless they say so. The slab is Ta48N48, with its lowest 56 atoms held, in a cell of 1.12 nm² by 25 Å, with a dipole correction. Its k-mesh is 2×2 shifted for structures and 3×3 shifted for energies, which are extrapolated from a Gaussian smearing of 0.2 eV. Each energy had a search for lower electronic states. rev-vdW-DF2's also tested for a magnet, and the other methods have spin only where it found one. Wavenumbers are with the slab held still, so by the reduced mass the stretch of a bond to one of its atoms is too low, by up to about half where that atom is much the lighter. Reactants and products are each at their lowest found, and apart, from runs that aren't among those timed here. Atoms count as bonded within 1.22 times the sum of their covalent radii plus 0.1 Å, and hollows of different stacking aren't told apart.", "search": "The learned potential PET-MAD began 18 scans and 40 guesses with the bonds half made, and refined the lowest, which it also tried at 24 other places. Another learned potential climbed from 32 copies of the lowest tops. DFT tried 4 of the lowest paths, and a lower one may exist. Moves between sites and conformers are taken to be faster than the step. One calculator jumped between all these structures, which is the likely cause of any warning on its trajectory's energy.", "known_errors": ["Against 15 barriers of small molecules on Ru, Rh, Ir and NiAl, derived from measurements (three are those of functionals that match molecular beams, one of them RPBE), the mean absolute error was 0.41 eV (46% of the mean size) in rev-vdW-DF2, 0.50 (55%) in r²SCAN+rVV10, 0.35 (39%) in optB88-vdW and 0.16 (18%) in RPBE. On average rev-vdW-DF2 put the 7 from the gas 0.56 eV (77%) too low, the 5 splittings on the surface 0.29 eV (31%) too low and the 3 recombinations 0.28 eV (22%) too high. In rev-vdW-DF2, 29 differences between them of over 0.2 eV (0.87 on average) were 58% off, and 86% had the right sign. So rev-vdW-DF2 missed our pass mark (0.2 eV and 25%, with differences under 50% off and 85% right in sign). RPBE met it. Trends between faces are barely tested. No measured case had a halogen, a precursor or a large ligand, or was on Mo or a silicide.", "In all 26 whole reactions that were checked against tabulated enthalpies (of metal halides, carbonyls and RuO₄), all four methods put the way from the gaseous precursor to the film too far uphill, by a mean 1.6 to 1.9 eV a molecule (47% to 57% of the mean size). Their spread doesn't show this error, and how it's shared among the steps is unknown.", "A random 162 steps were searched again on PET-MAD alone, about three times as hard and from another seed. In rev-vdW-DF2 its top was over 0.1 eV lower (about 14% of a typical barrier) in 24, and that much higher in 11. Only 10 of the lower ones were converged saddles that lead to the products, and those were at most 0.5 eV lower.", "As a test of the program alone, VASP made r²SCAN+rVV10 single points on the same structures for 1099 steps of smaller fragments without spin. Its barriers differed from our DFT code's by a mean 0.004 eV (0.6% of their mean size), and by at most 0.03."], "outcome": "The top is a saddle that was converged on DFT's forces, with a negative curvature along its mode. DFT relaxations from its two sides gave the structures before and after it. Those could stop at 0.05 eV/Å, so either may be a shelf and no true minimum.", "top_above_the_reactants_eV": {"rev-vdW-DF2": 0.84, "r²SCAN+rVV10": 0.97, "optB88-vdW": 0.8, "RPBE": 0.55, "range": "0.42 eV, 53% of their mean size (0.17 eV without RPBE)"}, "reaction_energy_eV": {"rev-vdW-DF2": 0.82, "r²SCAN+rVV10": 0.85, "optB88-vdW": 0.81, "RPBE": 0.92, "range": "0.11 eV, 13% of their mean size (0.04 eV without RPBE)", "signs": "agree"}, "rates": {"about": "By transition-state theory, at kT/h over the highest in free energy of the top and the two sides, with no tunnelling, diffusion or count of equivalent paths. Where two fragments meet, a constant is per site, and is to be multiplied by both coverages. The adsorbate's atoms vibrate harmonically on a rigid slab, with imaginary modes and those under 50 cm⁻¹ raised to that, which understates the entropy of what is loosely bound.", "°C": [200, 300, 400], "forward": {"rev-vdW-DF2_zero_point_change_to_the_top_eV": 0.01, "rev-vdW-DF2_prefactor_over_the_top_at_300_°C_per_s": "1.7e+13", "log10_rate_constant_per_s": {"rev-vdW-DF2": [4.1, 5.7, 6.8], "r²SCAN+rVV10": [2.8, 4.7, 6.0], "optB88-vdW": [4.1, 5.7, 6.9], "RPBE": [2.9, 4.7, 6.0], "range": [1.3, 1.0, 0.9], "range_without_RPBE": [1.3, 1.0, 0.9]}}, "backward": {"rev-vdW-DF2_zero_point_change_to_the_top_eV": 0.0, "rev-vdW-DF2_prefactor_over_the_top_at_300_°C_per_s": "2.6e+13", "log10_rate_constant_per_s": {"rev-vdW-DF2": [13.0, 13.1, 13.1], "r²SCAN+rVV10": [12.1, 12.4, 12.6], "optB88-vdW": [13.0, 13.1, 13.1], "RPBE": [13.0, 13.1, 13.1], "range": [0.9, 0.7, 0.5], "range_without_RPBE": [0.9, 0.7, 0.5]}}}, "in_rev-vdW-DF2": {"apart": {"Ta(CO)2*": "Ta to 2 N and 4 Ta; C to 2 Ta (×2); O to 2 Ta; O to 1 Ta", "Ta(CO)*": "Ta to 2 N and 4 Ta; C to 2 Ta; O to 2 Ta", "CO*": "C to 3 Ta; O to 2 Ta"}, "along_the_path": {"before": {"eV_against_the_top_on_the_structures_mesh": -0.64, "parting_Ta1–C4_Å": 2.28, "bonded": "Ta to 2 N and 4 Ta; C to 2 Ta; O to 2 Ta; C to 1 Ta"}, "top": {"eV_against_the_top_on_the_structures_mesh": 0.0, "parting_Ta1–C4_Å": 3.21, "bonded": "Ta to 2 N and 4 Ta; C to 2 Ta; O to 2 Ta; C to 1 Ta"}, "after": {"eV_against_the_top_on_the_structures_mesh": -0.35, "parting_Ta1–C4_Å": 4.05, "bonded": "Ta to 2 N and 4 Ta; C to 2 Ta (×2); O to 2 Ta; O to 1 Ta"}}, "at_the_top": {"bonds_to_the_slab_Å": {"Ta1–N(s)": [2.0, 2.02], "Ta1–Ta(s)": [2.86, 2.87, 3.02, 3.26], "C2–Ta(s)": [2.23, 2.6], "O3–Ta(s)": [2.18, 2.3], "C4–Ta(s)": [2.09]}, "own_bonds_Å": {"Ta1–C2": 1.98, "C2–O3": 1.33, "C4–O5": 1.18}, "bader_charge_e": -0.59, "bader_charges_e": {"Ta1": 1.61, "C2": -0.32, "O3": -1.15, "C4": 0.4, "O5": -1.13}, "work_function_eV": {"clean": 4.28, "with_it": 4.29}, "d_band_centre_of_the_bonded_atoms_when_clean_eV": 0.98, "largest_move_of_a_slab_atom_Å": 0.24, "wavenumbers_cm-1": "61i 63 113 157 188 239 311 343 374 399 407 507 600 1184 1777", "structure_Å": "Ta1 0.00 0.00 0.95; C2 1.59 -1.18 0.98; O3 2.85 -1.51 0.72; C4 1.24 2.95 1.20; O5 1.63 3.01 2.31; Ta(s) -1.76 0.25 -1.29; Ta(s) 0.21 -2.43 -0.84; Ta(s) 0.31 2.82 -0.67; N(s) 0.31 0.75 -0.90; Ta(s) 2.45 0.22 -0.54; N(s) -1.28 -1.32 0.17; Ta(s) 3.66 -2.47 -1.20"}}, "notes": ["In RPBE the top lies below the reactants or the products, so the barrier is only the rise to the higher of those."], "notes_on_the_results": {"doubts": ["The minimum just after the top lies 0.30 eV below the products apart, so the way back from there is that much higher."]}, "run_times": ["a search for a fragment's poses with the learned potential PET-MAD (101 atoms): 647 s on 16 vCPUs (AMD EPYC).", "a search for a step's saddles with the learned potential PET-MAD (101 atoms): 452 s on 16 vCPUs (AMD EPYC).", "rev-vdW-DF2 search for a saddle and its ends in our DFT code, with the learned potential PET-MAD choosing the steps, 2 runs (101 atoms): 991 to 2,410 s each on 16 vCPUs (AMD EPYC, Intel Xeon).", "rev-vdW-DF2 relaxation of a slab in our DFT code (96 atoms): 72 s on 16 vCPUs (AMD EPYC).", "rev-vdW-DF2 single point on a slab in our DFT code, with a search for lower electronic states, 3 runs (96 to 101 atoms): 51 to 1,803 s each on 16 vCPUs (Intel Xeon).", "r²SCAN+rVV10 single point on a slab in our DFT code, with a search for lower electronic states, 2 runs (96 to 101 atoms): 246 to 514 s each on 16 vCPUs (AMD EPYC, Intel Xeon).", "optB88-vdW single point on a slab in our DFT code, with a search for lower electronic states, 2 runs (96 to 101 atoms): 78 to 116 s each on 16 vCPUs (AMD EPYC).", "RPBE single point on a slab in our DFT code, with a search for lower electronic states, 2 runs (96 to 101 atoms): 90 to 153 s each on 16 vCPUs (AMD EPYC, Intel Xeon).", "searches for saddles and their ends with a learned potential, and not DFT (101 atoms): 29 s on one shared H100.", "rev-vdW-DF2 force constants of an adsorbate by finite differences in our DFT code (101 atoms): 1,021 s on 16 vCPUs (AMD EPYC)."]}